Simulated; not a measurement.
{"material": "amorphous Si₃₆Ge₁₄S₅₀", "nominal_atomic_percent": {"Ge": 14.0, "S": 50.0, "Si": 36.0}, "how_its_cells_were_made": "A learned potential (a NEP) cooled 6 melts of about 100 atoms (starting temperature 1200 K) at 0.7 K/ps, under 0.3 GPa, and another, PET-MAD, annealed them. VASP, in r²SCAN+rVV10 without spin, then relaxed each glass's atoms and volume at 0 K. The melts were cooled under a load, which was chosen to bring six trial glasses near their measured densities. So fast a quench leaves more disorder than a real glass has, and the composition may really crystallise or unmix.", "cells": 6, "density": {"method": "The volume that VASP's r²SCAN+rVV10 gave after the learned potential's quench.", "known_error": "It was about 4% under the measured density in 32 chalcogenide glasses and films.", "g_per_cm3": 2.39}, "thermal_conductivity": {"method": "Calculated by the harmonic theory of Allen and Feldman, in r²SCAN+rVV10 without spin, by our plane-wave PAW DFT code. That relaxed each cell's atoms again at its volume, to 0.003 eV/Å, and found its force constants by perturbation theory, at 300 eV and Γ. They were interpolated to 4×4×4 wavevectors, with the long-ranged forces of the Born charges. Those forces are left out in cell 3, where the filled and empty levels at that k-point, which may be a defect's, lie within 0.5 eV, and the levels there are smeared by 0.05 eV. A mode's diffusivity sums its couplings to the others by the heat flux, and we gave that sum's delta function a Gaussian's standard deviation of 0.73 to 0.76 meV, which is four spacings of the lower half of the modes. The modes have Bose–Einstein statistics, and the structure is frozen at every temperature. Anharmonicity, the long free paths of sound waves, any electrons' heat and a film's interfaces are left out.", "known_error": "It usually reads low, and it failed its check on changes. For about 35 chalcogenide glasses and films at room temperature, it gave a median of about 0.75 of the measured value, and 0.6 to 1.15 for eight in ten. Most bulk selenides read about 0.7, as did Ge₂Sb₂Te₅, the best-measured film, while one laboratory's films and two Te-rich glasses mostly read high. It followed the changes among bulk Ge–Ga–Se glasses, but among like tellurides it did worse than assuming none. Other temperatures are unchecked, and many such glasses soften or crystallise below 600 K.", "numerical_tests": "In tests on about ten chalcogenide cells, another k-point moved the value at 300 K by up to 4%, and the recommended 500 eV by about 1% at most. Leaving out the Born charges' forces lowered it by 2 to 6%. VASP's force constants, with our own sum, gave 7% more in one cell. Twice the atoms moved GeSe₂'s by −1 ± 3%.", "at_300_k_w_per_m_k": 0.272, "its_standard_error_over_the_cells": 0.01, "by_cell_at_300_k_w_per_m_k": {"1": 0.265, "2": 0.274, "3": 0.233, "4": 0.273, "5": 0.319, "6": 0.267}, "thermal_diffusivity_at_300_k_mm2_per_s": 0.197, "by_temperature_w_per_m_k": {"100 K": 0.202, "150 K": 0.235, "200 K": 0.253, "250 K": 0.265, "300 K": 0.272, "400 K": 0.28, "500 K": 0.284, "600 K": 0.287}}, "minimum_thermal_conductivity": {"method": "Cahill and Pohl's formula, for comparison, with the speeds of sound from Voigt's averages of VASP's r²SCAN+rVV10 elastic constants. For those a learned potential proposed how the ions follow a strain.", "known_error": "It reads high. For about 35 chalcogenides, the value at 300 K was a median 1.3 times the measured one, and 1.1 to 2.1 for eight in ten. Such cells' Young's moduli average about 14% under the measured ones, so the speeds are probably a little low.", "longitudinal_and_transverse_speeds_km_per_s": [3.82, 2.18], "at_300_k_w_per_m_k": 0.51, "at_high_temperature_w_per_m_k": 0.53}, "thermodynamics": {"method": "Our harmonic sums over the same r²SCAN+rVV10 modes of our DFT code, at constant volume.", "known_error": "They weren't checked against measurements. They leave out anharmonicity, expansion, the glass transition and the configurational entropy.", "heat_capacity_j_per_g_k": {"100 K": 0.299, "150 K": 0.409, "200 K": 0.487, "250 K": 0.54, "300 K": 0.576, "400 K": 0.618, "500 K": 0.641, "600 K": 0.654}, "vibrational_entropy_at_300_k_j_per_k_and_mole_of_atoms": 26.4, "zero_point_energy_mev_per_atom": 51.3}, "vibrations": {"method": "Our sums over the same harmonic r²SCAN+rVV10 modes and Allen–Feldman diffusivities of our DFT code, with the cells pooled. A participation ratio is 1 where all atoms share a mode's energy equally.", "known_error": "They weren't checked against measurements. In four cells of various glasses, VASP's wavenumbers agreed within about 5 cm⁻¹ (root mean square). So small a cell describes the lowest band poorly, and overstates a localised mode's participation ratio.", "columns": ["per cent of the modes", "their mean diffusivity in mm²/s", "per cent of the conductivity at 300 K", "their mean participation ratio at Γ", "per cent of the infrared intensity at Γ, by the Born charges of cells 1, 2, 4, 5 and 6"], "by_wavenumber_per_cm": {"0 to 50": [4.7, 0.611, 17.4, 0.34, 0.2], "50 to 100": [12.6, 0.366, 27.5, 0.38, 1.0], "100 to 150": [13.9, 0.265, 21.6, 0.4, 2.0], "150 to 200": [12.8, 0.202, 14.7, 0.46, 2.6], "200 to 250": [9.1, 0.127, 6.3, 0.35, 2.6], "250 to 300": [5.3, 0.078, 2.2, 0.23, 2.2], "300 to 350": [5.5, 0.063, 1.7, 0.17, 5.4], "350 to 400": [6.1, 0.053, 1.5, 0.16, 6.2], "400 to 450": [7.8, 0.039, 1.3, 0.15, 16.2], "450 to 500": [7.6, 0.088, 2.7, 0.19, 31.5], "500 to 550": [8.4, 0.076, 2.4, 0.17, 18.8], "550 to 600": [5.3, 0.04, 0.7, 0.1, 9.4], "600 to 650": [1.0, 0.015, 0.0, 0.06, 1.9]}}, "dielectric_response": {"method": "Perturbation theory in r²SCAN+rVV10 by our DFT code, on one shifted k-point, with the ions' part from the harmonic modes at Γ. One soft mode can dominate that part in a cell, so these are medians over cells 1, 2, 4, 5 and 6.", "known_error": "These weren't checked against measurements, and defect levels in a quenched cell's gap can inflate them. In 99 chalcogenide cells the electronic constant was a median 6% above that of a method in VASP, and the static one 9%. In cell 2, the program warned that the k-points may be too few for this response.", "electronic_dielectric_constant": 6.15, "static_dielectric_constant": 8.66, "mean_born_charges_e": {"Ge": 0.9, "S": -1.53, "Si": 1.82}}, "run_times": ["r²SCAN+rVV10 relaxation, perturbation theory with a field and Allen–Feldman sums in our DFT code, 5 runs (100 atoms): 400 to 460 s each on 16 vCPUs (AMD EPYC).", "r²SCAN+rVV10 relaxation, perturbation theory and Allen–Feldman sums in our DFT code (100 atoms): 433 s on 16 vCPUs (AMD EPYC)."]}